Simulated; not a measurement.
{"property": "migration barrier, by several methods", "host": "ZrO2", "host_structure": "monoclinic", "defect": "interstitial Sb", "charge": -1, "unpaired_electrons": 0, "definition": "The highest point of the lowest path that was found on which the guest can travel without end in at least one direction, counted from the defect's lowest form (a form is a relaxed local minimum), at a fixed charge and spin. As for diffusion in equilibrium, the path needn't pass through that form, though a guest that starts there has to get out of it first. The guest may take a host atom's site while that atom stays beside it (within 3.3 Å for the lowest form, unless the path has a lower one, and about 4.7 Å on the way, or 0.3 Å more in the larger cell). It leaves out the energy to form the defect, and any trapping at others. That path is r²SCAN's, for travel within the (1 0 0) plane. A rough first look in r²SCAN tried the charges +5, +3, +1 and −1. This one was taken as the lowest of those over part of the gap. It needn't be the stable one at a given Fermi level.", "in_every_method": "The structures are r²SCAN's, in fixed supercells on the host's r²SCAN lattice, and the other methods' values are at those. A method shares the doubts of those that it builds on. There is no zero-point, thermal or spin–orbit term, and the two functionals have no added dispersion term. The values are for supercells with no spin polarisation, and a state with opposite moments on two parts of the defect can be lower. A charged cell has a uniform background, and no correction, which would nearly cancel in a barrier.", "check_against_measurements": "The only measured barriers of interstitials in oxides were of H, Li and He in TiO₂, SnO₂ and In₂O₃. The methods agreed far better with each other than with those. The search can miss a lower form or path, which no later method would mend, and a measured barrier can include trapping or be along a harder direction.", "methods": [{"method": "r²SCAN", "program": "dft", "how": "Plane-wave PAW DFT, on the host's r²SCAN lattice, with the supercell fixed and all atoms free. Forms were relaxed from many starts and joined by climbing-image elastic bands, in r²SCAN at 420 eV, in 96 sites with one mean-value k-point. The search then went on from its low forms and hops in 240 sites with the Γ point. In all it took 190 relaxations and 148 bands in r²SCAN. r²SCAN's barrier is from single points on the deciding structures, at 520 eV with one mean-value k-point. Those runs were made earlier, and aren't among the times below.", "known_error": "It missed 5 measured barriers in oxides by 0.42 eV on average (at worst 1.16 too low).", "barrier_eV": 1.68}, {"method": "HSE06", "program": "dft", "how": "r²SCAN's value, plus the change from r²SCAN to HSE06 in self-consistent single points, in 96 sites at 520 eV with one mean-value k-point.", "known_error": "It missed 5 measured barriers in oxides by 0.44 eV on average (at worst 1.17 too low).", "doubts": ["Some of these results are doubtful; see the notes after them."], "barrier_eV": 1.69, "notes_on_the_results": {"doubts": ["r²SCAN's value in the smaller cell, where this and the later corrections are taken, differs from the larger cell's by 0.21 eV."]}}, {"method": "RPA+ on r²SCAN's orbitals", "program": "dft", "how": "r²SCAN's value, plus the change from r²SCAN to exact exchange with random-phase correlation and a local short-range correction, evaluated once on r²SCAN's orbitals. That is for the whole cell of 96 sites at 500 eV, without the cores' correlation, at the one k-point (½, ½, 0).", "known_error": "It missed 5 measured barriers in oxides by 0.47 eV on average (at worst 1.16 too low). Another k-point moved its change by up to 0.24 eV in a test with a small gap, and by 0.03 or less in four others.", "barrier_eV": 1.74, "each_run_with_its_scf": ["32.1 minutes on 32 vCPUs, with 25 GiB", "30.2 minutes on 32 vCPUs, with 25 GiB"]}, {"method": "RPA+ on HSE06's orbitals", "program": "dft", "how": "HSE06's value, plus the change from HSE06 to exact exchange with random-phase correlation and a local short-range correction, evaluated once on HSE06's orbitals. That is for the whole cell of 96 sites at 500 eV, without the cores' correlation, at the one k-point (½, ½, 0).", "known_error": "It missed 5 measured barriers in oxides by 0.47 eV on average (at worst 1.16 too low). Other k-points moved its change by up to 0.05 eV in five hops in Si and Ge.", "barrier_eV": 1.74, "each_run_with_its_scf": ["35.2 minutes on 32 vCPUs, with 38 GiB", "35.9 minutes on 32 vCPUs, with 38 GiB"]}, {"method": "CCSD(T) embedded in RPA+", "program": "dft", "how": "The value in RPA+ on HSE06's orbitals, plus the change when coupled cluster with singles, doubles and perturbative triples replaces it for a region around the defect, in the same cell and at the same k-point. It keeps about 8 to 11 virtual natural orbitals for each occupied one, with an MP2 correction for more. The rest of the crystal stays in RPA+.", "known_error": "It missed 5 measured barriers in oxides by 0.46 eV on average (at worst 1.13 too low). A larger region or more virtual orbitals moved it by up to 0.03 eV in five simple closed-shell hops.", "why_null": "It wasn't run, since a region of whole shells, with all the nearest neighbours of the atoms that change, would have over about 48 occupied orbitals, the limit that was set for these machines' memory.", "barrier_eV": null}], "structures": {"about": "r²SCAN's places in the smaller cell, in Å, of the atoms near the change, at the minimum and then at the saddle, where like atoms are paired by nearness. The saddle needn't lie beside the minimum, so the arrows needn't show a single hop, and an atom's periodic image may be nearer to the guest than the place that is shown.", "unit_cell_ang": [[5.154, 0.0, 0.0], [0.0, 5.226, 0.0], [-0.872, 0.0, 5.259]], "supercell_ang": [[-1.744, 0.0, 10.518], [9.436, 0.0, 5.259], [-0.872, 10.451, 5.259]], "atoms": ["Sb 0.00 0.00 0.00 → -0.87 0.91 -1.87", "O 0.57 1.76 -1.23 → 0.29 0.77 0.48", "O -2.05 1.47 -1.87 → -2.79 1.63 -1.90", "Zr -0.38 0.34 -2.80 → 0.37 0.04 -4.12", "Zr -2.69 2.93 -3.28 → -2.68 2.95 -3.38", "O 1.43 -0.66 -2.60 → 1.42 -0.64 -2.53", "O 0.77 1.76 -3.73 → 0.85 1.97 -3.78", "Zr 2.44 0.02 -0.81 → 1.89 -0.04 -0.47", "O -1.12 -1.12 -4.26 → -1.17 -1.26 -4.39", "Zr -0.96 2.66 -0.21 → -0.89 2.64 0.10", "Zr -3.10 -0.11 -0.68 → -3.16 -0.09 -0.65", "O 1.69 -1.61 -5.18 → 1.58 -1.50 -5.07", "O 0.81 -2.02 -0.05 → 0.85 -1.78 -0.02", "O 1.17 0.98 -6.26 → 1.08 0.80 -6.05", "O -1.64 1.40 -4.50 → -1.49 1.37 -4.70", "Zr -1.36 0.35 2.41 → -1.25 0.34 2.31", "O -0.27 2.10 1.82 → -0.41 2.28 2.25", "O -4.42 1.89 -3.56 → -4.45 1.89 -3.67", "O -1.69 -1.45 -1.71 → -1.92 -1.62 -1.52", "O 0.72 3.85 0.21 → 0.90 3.55 0.09", "O 2.76 1.47 0.71 → 2.74 1.45 0.79", "O -4.88 0.98 -0.96 → -5.06 0.87 -0.89", "O -1.61 4.04 -1.64 → -1.55 4.05 -1.63", "O -2.07 -1.27 1.00 → -2.00 -1.16 1.01", "O -2.60 1.43 0.78 → -2.53 1.41 0.81", "O -3.90 -0.73 -2.63 → -3.92 -0.74 -2.65", "O 0.32 -0.88 2.73 → 0.39 -0.84 2.75", "O 3.27 1.51 -1.99 → 3.03 1.49 -1.85", "Zr 1.56 2.99 1.97 → 1.56 2.94 2.03", "Zr 2.39 2.94 -3.31 → 2.49 2.98 -3.33", "Zr -0.05 2.47 -5.52 → 0.02 2.61 -5.69", "O 1.22 4.44 -2.56 → 1.28 4.48 -2.60", "Zr -1.01 -2.91 -0.26 → -0.94 -2.80 -0.23", "O -4.35 3.62 0.03 → -4.36 3.55 0.02", "O -3.90 4.50 -2.61 → -3.87 4.49 -2.64", "Zr -5.61 0.35 -2.89 → -5.57 0.36 -2.89", "Zr -0.05 -2.68 -5.49 → -0.10 -2.80 -5.56", "Zr 2.89 -0.12 -5.95 → 3.02 -0.14 -5.98", "O -0.70 -1.22 -6.88 → -0.69 -1.24 -6.94", "Zr -2.27 -0.09 -5.88 → -2.32 -0.09 -6.00", "Zr 2.46 -2.28 -3.30 → 2.49 -2.32 -3.23"]}, "run_times": ["r²SCAN single point, in the DFT code, 2 runs (97 atoms): 14 to 15 s each on 16 vCPUs (AMD EPYC).", "HSE06 single point, in the DFT code, 2 runs (97 atoms): 57 to 77 s each on 16 vCPUs (AMD EPYC).", "RPA+ single point on r²SCAN's orbitals, in the DFT code, 2 runs (97 atoms): 1,812 to 1,927 s each on 32 vCPUs (AMD EPYC).", "RPA+ single point on HSE06's orbitals, in the DFT code, 2 runs (97 atoms): 2,113 to 2,154 s each on 32 vCPUs (AMD EPYC)."]}